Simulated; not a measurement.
{"formula": "C10H11N3O3", "space_group": "Cc", "property": "orbital make-up of the electronic states", "method": {"name": "r²SCAN+rVV10, with Löwdin's projections of the states", "program": "our DFT code", "known_error": "In our tests on 61 crystals, our DFT code and VASP agreed within 0.05 eV on a centre and 1 point on a share nine times in ten, but another choice of orbitals often changes a share by 10 to 60% of itself, and typically moves a centre by 0.1 eV, or by 0.3 for an early metal's d and 0.7 for a metal's p."}, "notes": ["Our DFT code projects the states on free atoms' orbitals, made orthogonal by Löwdin's method, and our own script averages over energy, so counts and shares are approximate.", "A shell's centre is the mean energy of the middle 80% of its filled states, over all its element's atoms, and its marks are the means around their 10% and 90% points. Its count includes its share of the bonds, so a formally empty shell has one too.", "Energies are from the valence-band top, and states are counted down to −12 eV. A shell may have gaps between its marks, so its centre is a mean and needn't be a level. Weight in a distant band can pull a mark far out, and the centre too.", "The shares of the highest filled and the lowest empty state are means over any states that are degenerate with them. Those within 0.3 eV can differ, since a flatter band nearby can outweigh that state.", "The rest of the states lies in shells that aren't named, such as most elements' outer s, or in no orbital, as between the atoms.", "The remaining notes are on the crystal's structure and ground state.", "In a crystal of molecules, the gap in r²SCAN+rVV10 was typically 35 to 45% narrower than by G₀W₀ in our tests."], "caution": "Some of these results are doubtful; see the notes after them.", "values": {"filled_shells": {"C 2p": {"electrons_per_atom": 2.7, "centre_eV": -5.14, "lower_mark_eV": -9.4, "upper_mark_eV": -1.2}, "H 1s": {"electrons_per_atom": 0.6, "centre_eV": -6.18, "lower_mark_eV": -10.3, "upper_mark_eV": -3.2}, "O 2p": {"electrons_per_atom": 4.6, "centre_eV": -4.52, "lower_mark_eV": -8.6, "upper_mark_eV": -1.2}, "N 2p": {"electrons_per_atom": 3.2, "centre_eV": -5.13, "lower_mark_eV": -10.1, "upper_mark_eV": -1.0}}, "shares_within_0.3_eV_of_the_valence_band_top_percent": {"C 2p": 54, "N 2p": 26, "O 2p": 19, "the rest": 1}, "shares_within_0.3_eV_of_the_conduction_band_bottom_percent": {"C 2p": 56, "N 2p": 25, "O 2p": 15, "H 1s": 1, "the rest": 3}, "shares_of_the_highest_filled_state_percent": {"C 2p": 49, "N 2p": 30, "O 2p": 20, "the rest": 1}, "shares_of_the_lowest_empty_state_percent": {"C 2p": 56, "N 2p": 24, "O 2p": 16, "H 1s": 1, "the rest": 3}}, "structure": {"cell": {"a": 10.909, "b": 8.168, "c": 10.942, "beta": 101.86}, "sites": [["C", "4a", 0, 0.0213, 0], ["C", "4a", 0.0226, 0.1665, 0.338], ["C", "4a", 0.0689, 0.082, 0.5891], ["C", "4a", 0.0904, 0.275, 0.4257], ["C", "4a", 0.1128, 0.2309, 0.5536], ["C", "4a", 0.1347, 0.4276, 0.3848], ["C", "4a", 0.2732, 0.2178, 0.0302], ["C", "4a", 0.3263, 0.0615, 0.9971], ["C", "4a", 0.4066, 0.0337, 0.5988], ["C", "4a", 0.4763, 0.4796, 0.8737], ["H", "4a", 0.0068, 0.2005, 0.2402], ["H", "4a", 0.0908, 0.0501, 0.6872], ["H", "4a", 0.1258, 0.45, 0.2851], ["H", "4a", 0.1964, 0.4326, 0.6007], ["H", "4a", 0.2229, 0.2923, 0.8444], ["H", "4a", 0.3165, 0.1571, 0.2737], ["H", "4a", 0.3526, 0.13, 0.6331], ["H", "4a", 0.4224, 0.4392, 0.3045], ["H", "4a", 0.445, 0.0461, 0.1767], ["H", "4a", 0.4828, 0.0911, 0.5637], ["H", "4a", 0.464, 0.364, 0.5279], ["O", "4a", 0.1783, 0.329, 0.6434], ["O", "4a", 0.2746, 0.2553, 0.1401], ["O", "4a", 0.3489, 0.1304, 0.363], ["N", "4a", 0.1824, 0.4663, 0.9683], ["N", "4a", 0.2236, 0.3206, 0.9355], ["N", "4a", 0.2975, 0.0177, 0.8819]], "relaxed_in": "r²SCAN+rVV10", "starting_structure": "a measured one from the Crystallography Open Database"}, "ground_state": {"method": "r²SCAN+rVV10", "program": "our DFT code", "energy_above_hull_meV_per_atom": 288, "magnetic_order": "none"}, "notes_on_the_results": {"notes": ["What a shell has below the lowest energy that is counted, as in the 2s bands of N, O and F, is left out, so its count can be short. That limit may run through a band here, so the marks and centres of H 1s and N 2p may depend on it."]}, "run_times": {"this_property": ["Our DFT code, r²SCAN+rVV10 single point with density of states (54 atoms, 48 k-points, 486-point k-mesh for the density of states): 1.8 min on 16 vCPUs (AMD EPYC)."]}}